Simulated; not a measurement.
{"formula": "C12H12AgN3O3S", "space_group": "P-1", "property": "spin–orbit splittings at the band edges", "method": {"name": "r²SCAN with spin–orbit coupling", "program": "dft", "known_error": "In our tests on 11 semiconductors with no atom heavier than tellurium, r²SCAN's split-off energies were typically 5% under the measured ones (in Carrier and Wei, arXiv:cond-mat/0403409), while its gaps are usually too narrow, and its spin splittings have had only one test against measurement (Sakano et al., arXiv:1205.3005)."}, "notes": ["The bands, and so the gap, were made self-consistent with spin–orbit coupling, with no atom moved.", "The crystal has an inversion, which with time reversal keeps every level twofold, so no band's spins are split.", "Coordinates of k are in the reciprocal axes of the conventional cell.", "The remaining notes are on the crystal's structure and ground state.", "r²SCAN+rVV10 puts Cu's and Ag's filled d levels too high, so such a compound's gap is typically 0.6 to 1.1 eV too narrow, and can close."], "structure": {"cell": {"a": 7.502, "b": 7.843, "c": 12.008, "alpha": 88.41, "beta": 77.82, "gamma": 69.57}, "sites": [["Ag", "2i", 0.2225, 0.3275, 0.2208], ["C", "2i", 0.061, 0.7717, 0.9043], ["C", "2i", 0.0827, 0.7646, 0.1006], ["C", "2i", 0.0928, 0.267, 0.8747], ["C", "2i", 0.0884, 0.7844, 0.5848], ["C", "2i", 0.1436, 0.4785, 0.5752], ["C", "2i", 0.1611, 0.7827, 0.9869], ["C", "2i", 0.1838, 0.2754, 0.9624], ["C", "2i", 0.1847, 0.7749, 0.1932], ["C", "2i", 0.225, 0.7711, 0.4844], ["C", "2i", 0.2824, 0.4521, 0.475], ["C", "2i", 0.3232, 0.6015, 0.4267], ["C", "2i", 0.4696, 0.5806, 0.3176], ["O", "2i", 0.3597, 0.0881, 0.6305], ["O", "2i", 0.386, 0.0372, 0.2964], ["O", "2i", 0.3798, 0.8529, 0.7337], ["N", "2i", 0.0457, 0.6417, 0.6298], ["N", "2i", 0.1092, 0.256, 0.0716], ["N", "2i", 0.4489, 0.9682, 0.689], ["H", "2i", 0.0102, 0.9145, 0.6315], ["H", "2i", 0.0852, 0.7998, 0.2766], ["H", "2i", 0.1183, 0.788, 0.8157], ["H", "2i", 0.109, 0.3638, 0.6129], ["H", "2i", 0.1601, 0.2813, 0.7875], ["H", "2i", 0.2508, 0.8799, 0.1798], ["H", "2i", 0.2583, 0.8898, 0.4527], ["H", "2i", 0.2969, 0.8081, 0.9616], ["H", "2i", 0.3206, 0.3, 0.9452], ["H", "2i", 0.3581, 0.3161, 0.4361], ["H", "2i", 0.4065, 0.5458, 0.6864], ["H", "2i", 0.5185, 0.6968, 0.3073], ["S", "2i", 0.3808, 0.555, 0.1906]], "relaxed_in": "r²SCAN+rVV10", "starting_structure": "a measured one from the Crystallography Open Database"}, "values": {"r²SCAN_gap_without_the_coupling_eV": 2.98, "r²SCAN_gap_with_the_coupling_eV": 2.96, "valence_top_at": "zone-boundary point k = (0, 0, 0.5)", "conduction_bottom_at": "zone-boundary point k = (0.5, 0.5, 0)", "valence_spin_splitting_meV": 0, "valence_spin_splitting_coefficient_α_eV_Å": 0, "conduction_spin_splitting_meV": 0, "conduction_spin_splitting_coefficient_α_eV_Å": 0}, "ground_state": {"method": "r²SCAN+rVV10", "program": "dft", "energy_above_hull_meV_per_atom": 352, "magnetic_order": "none"}, "notes_on_the_results": {"notes": ["Without the coupling, neither edge is a threefold level that lies clear of the other bands, so no split-off energy is given.", "The remaining notes are on the crystal's structure and ground state.", "Its volume ends 7% smaller than in the measured structure from which it began. The calculation leaves out thermal and zero-point expansion."]}, "run_times": {"this_property": ["r²SCAN single point, 2 runs (64 atoms): 9 s (18 k-points) and 37 s (75 k-points) on 16 vCPUs (AMD EPYC).", "r²SCAN single point with band energies, 2 runs (64 atoms, 18 k-points): 20 s (bands at 59 k-points) and 53 s (bands at 96 k-points) on 16 vCPUs (AMD EPYC).", "r²SCAN+SOC single point with band energies (64 atoms, 18 k-points, with a search for the band edges over many further k-points): 49 s on 16 vCPUs (AMD EPYC).", "Together these used 45 vCPU-minutes."]}}